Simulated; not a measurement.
{"formula": "FrTl3Cl4", "space_group": "Cmmm", "property": "spin–orbit splittings at the band edges", "method": {"name": "r²SCAN with spin–orbit coupling", "program": "dft", "known_error": "In our tests on 11 semiconductors with no atom heavier than tellurium, r²SCAN's split-off energies were typically 5% under the measured ones (in Carrier and Wei, arXiv:cond-mat/0403409), while its gaps are usually too narrow, and its spin splittings have had only one test against measurement (Sakano et al., arXiv:1205.3005)."}, "notes": ["The bands, and so the gap, were made self-consistent with spin–orbit coupling, with no atom moved.", "The crystal has an inversion, which with time reversal keeps every level twofold, so no band's spins are split.", "Coordinates of k are in the reciprocal axes of the conventional cell.", "The remaining notes are on the crystal's structure and ground state.", "Nearly all the compounds of Fr from which the hull is built are copies of like elements' compounds, so a missing competing phase is likelier than usual.", "Without spin–orbit coupling, the gap in r²SCAN+rVV10 of a halide of Tl or Pb is typically about 10% too narrow.", "With spin–orbit coupling a gap in r²SCAN+rVV10 is usually too narrow, so it needn't be nearer the real one than the gap without."], "values": {"r²SCAN_gap_without_the_coupling_eV": 3.18, "r²SCAN_gap_with_the_coupling_eV": 2.83, "valence_top_at": "zone-boundary point k = (0.5, 0.5, 0.5)", "conduction_bottom_at": "zone-boundary point k = (0, 1, 0.5)", "valence_spin_splitting_meV": 0, "valence_spin_splitting_coefficient_α_eV_Å": 0, "conduction_spin_splitting_meV": 0, "conduction_spin_splitting_coefficient_α_eV_Å": 0}, "structure": {"cell": {"a": 9.257, "b": 13.084, "c": 4.625}, "sites": [["Fr", "2a", 0, 0, 0], ["Tl", "2b", 0.5, 0, 0], ["Tl", "4f", 0.25, 0.25, 0.5], ["Cl", "4h", 0.2694, 0, 0.5], ["Cl", "4i", 0, 0.259, 0]], "relaxed_in": "r²SCAN+rVV10", "starting_structure": "a guess, made by putting other elements into another crystal's structure, with its cell estimated from like compounds, by learned potentials and a fit to DFT's volumes"}, "ground_state": {"method": "r²SCAN+rVV10", "program": "dft", "energy_above_hull_meV_per_atom": 60, "magnetic_order": "none"}, "notes_on_the_results": {"notes": ["Without the coupling, neither edge is a threefold level that lies clear of the other bands, so no split-off energy is given."]}, "run_times": {"this_property": ["r²SCAN single point, 2 runs (8 atoms): 6 s (32 k-points) and 20 s (128 k-points) on 4 vCPUs.", "r²SCAN single point with band energies, 2 runs (8 atoms, 32 k-points): 13 s (bands at 53 k-points) and 24 s (bands at 79 k-points) on 4 vCPUs.", "r²SCAN+SOC single point with band energies (8 atoms, 32 k-points, with a search for the band edges over many further k-points): 2.5 min on 16 vCPUs (Intel Xeon).", "Together these used 44 vCPU-minutes."]}}